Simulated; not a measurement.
{"formula": "AgCuZrSe3", "space_group": "P2_1/m", "property": "electric field gradients and quadrupole couplings", "method": {"name": "r²SCAN", "program": "dft", "known_error": "In our tests on 74 crystals, 83 quadrupole couplings of various elements lay typically 10% from the measured ones, and within 25% four times in five, though small ones can be far off."}, "notes": ["The gradients are for atoms at rest. Vzz is the tensor's principal value of largest size. A coupling is the size of eQVzz/h, for the isotope's tabulated quadrupole moment Q (Stone, IAEA, INDC(NDS)-0833, 2021). A site's number counts its element's sites in the structure's order.", "The remaining notes are on the crystal's structure and ground state.", "r²SCAN puts Cu's and Ag's filled d levels too high, so such a compound's gap is typically 0.6 to 1.1 eV too narrow, and can close."], "caution": "Some of these results are doubtful; see the notes after them.", "structure": {"cell": {"a": 7.7, "b": 3.835, "c": 9.183, "beta": 104.47}, "sites": [["Ag", "2e", 0.1505, 0.25, 0.1634], ["Cu", "2e", 0.4191, 0.25, 0.9057], ["Zr", "2e", 0.8058, 0.25, 0.3268], ["Se", "2e", 0.4192, 0.25, 0.647], ["Se", "2e", 0.751, 0.25, 0.0264], ["Se", "2e", 0.9247, 0.25, 0.6427]], "relaxed_in": "r²SCAN", "starting_structure": "a calculated one from the Open Quantum Materials Database"}, "values": {"sites": {"Ag": {"Vzz_1e21_V_per_m2": 8.31, "asymmetry": 0.03}, "Cu": {"Vzz_1e21_V_per_m2": -0.79, "asymmetry": 0.54, "Vzz_axis": "at 36° to its shortest bond (to Se)", "isotope": "63Cu", "quadrupole_coupling_size_MHz": 4.22, "highest_NQR_line_MHz": 2.21}, "Zr": {"Vzz_1e21_V_per_m2": 2.86, "asymmetry": 0.08, "isotope": "91Zr", "quadrupole_coupling_size_MHz": 12.2, "highest_NQR_line_MHz": 3.64}, "Se1": {"Vzz_1e21_V_per_m2": 12.5, "asymmetry": 0.05}, "Se2": {"Vzz_1e21_V_per_m2": 8.92, "asymmetry": 0.88}, "Se3": {"Vzz_1e21_V_per_m2": -6.66, "asymmetry": 0.24}}}, "ground_state": {"method": "r²SCAN", "program": "dft", "energy_above_hull_meV_per_atom": 24, "magnetic_order": "none"}, "notes_on_the_results": {"notes": ["By Löwdin's projections, Cu's d orbitals hold 9.77 electrons, and dxy + dx²−y² − (dxz + dyz)/2 − dz² is +0.01, with z along the axis of Vzz. These counts move charge from anions to cations, so they compare only between sites with like neighbours, and to about 0.03 electron. A positive imbalance makes Vzz more positive, but uneven p orbitals, which aren't counted, often outweigh it.", "Where the asymmetry is near 1, Vzz's sign and axis say little."]}, "run_times": {"this_property": ["r²SCAN single point with electric field gradients (12 atoms, 150 k-points): 34 s on 4 vCPUs (AMD EPYC).", "r²SCAN single point (12 atoms, 150 k-points): 45 s on 4 vCPUs (AMD EPYC).", "Together these used 5.3 vCPU-minutes."]}}